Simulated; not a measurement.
{"formula": "CsRbCdPb", "space_group": "P2_1/m", "property": "refractive index and optical absorption", "method": {"name": "r²SCAN by independent particles, moved to HSE06's gap, without excitons, local fields, phonons or spin–orbit coupling", "program": "dft", "known_error": "In our tests on 54 crystals with direct gaps over 1.2 eV, it missed the refractive index measured below the gap by 3% on average, while Abbe numbers were about a quarter too high, and absorption near the edge was often only half the measured."}, "notes": ["If p, d or f levels of Pb form a band edge, spin–orbit coupling mixes them, which can brighten a weak or forbidden transition, though not one that parity forbids, and can shrink the spread between polarisations.", "The remaining notes are on the crystal's structure and ground state.", "Without spin–orbit coupling, the gap in r²SCAN of a compound of Pb, Bi or Po can be far wider than the real one, as it is in PbTe and Bi₂Te₃."], "caution": "Some of these results are doubtful; see the notes after them.", "structure": {"cell": {"a": 7.163, "b": 6.908, "c": 7.682, "beta": 106.96}, "sites": [["Cs", "2e", 0.4607, 0.25, 0.8231], ["Rb", "2e", 0.8098, 0.25, 0.495], ["Cd", "2a", 0, 0, 0], ["Pb", "2e", 0.2375, 0.25, 0.2692]], "relaxed_in": "r²SCAN", "starting_structure": "a calculated one from the Open Quantum Materials Database"}, "values": {"refractive_index_at_long_wavelengths": 3.38, "electronic_permittivity": 11.4, "refractive_index_at_589_nm": 3.63, "refractive_index_at_589_nm_by_polarisation": {"at 40° from a": 4.09, "at 23° from c": 2.68, "along b": 4.0}, "birefringence_at_long_wavelengths": 0.742, "birefringence_at_589_nm": 1.417, "abbe_number": null, "onset_of_direct_absorption_at_1_per_μm_eV": 0.79, "onset_above_band_gap_eV": 0.25, "onset_of_direct_absorption_at_10_per_μm_eV": 1.49, "direct_absorption_at_589_nm_per_μm": 66, "efficiency_of_an_ideal_solar_cell_0.5_μm_thick_by_direct_absorption_percent": 14.2}, "ground_state": {"method": "r²SCAN", "program": "dft", "energy_above_hull_meV_per_atom": 0, "magnetic_order": "none"}, "notes_on_the_results": {"notes": ["Every transition is moved up by 0.16 eV, which makes the least direct gap 0.59 eV, as in HSE06. The band gap in HSE06 is 0.54 eV, and without phonons nothing is absorbed between the two.", "The transition across r²SCAN's least direct gap, at Γ, is weak: its Kane energy 2|p|²/m is 0.21 eV, as a mean over polarisations. The first transition at that point whose mean Kane energy is 1 eV or more lies 0.69 eV higher.", "Some polarisation reaches 1 per μm at 0.60 eV, and at 1.32 eV all of them do, a spread of 0.72 eV. The first polarisation lies at 24° from c and the last at 29° from a, 78° apart.", "Up to 8 eV, the mean ε₂, smoothed by 0.1 eV, has a peak of 22 at 2.1 eV.", "Light of 589 nm lies above the direct gap, so the index there is the real part of a complex one, which we haven't tested and which can change fast with the wavelength. The mean index doesn't rise from 656 nm to 486, where it is 4.49 and 1.85, so it has no Abbe number.", "Sunlight (AM1.5G) offers 65.3 mA/cm² above the band gap of 0.54 eV, of which a film 500 nm thick on a mirror, with no reflection at its front, absorbs 56.0 by direct transitions. With only the radiative loss of a perfect absorber with that gap, a film's efficiency would be 14.2%.", "Spin–orbit coupling, which is left out, widens the least direct gap by 0.13 eV, and may move the onsets by as much.", "The onsets share the error of HSE06's gap. In our tests on 27 semiconductors to which it gave under 1 eV, HSE06 missed the measured gap by 0.2 eV on average."]}, "run_times": {"this_property": ["HSE06 single point with band energies (8 atoms, 40 k-points, bands at 5 k-points): 39 s on 16 vCPUs (Intel Xeon).", "r²SCAN single point with independent-particle optics (8 atoms, 90 k-points, 112 bands, k·p interpolation between the k-points): 1.9 min on 4 vCPUs (Intel Xeon).", "r²SCAN single point with independent-particle optics (8 atoms, 90 k-points, 1 k-point for the optics, 13 empty bands): 41 s on 4 vCPUs (Intel Xeon).", "Together these used 21 vCPU-minutes."]}}